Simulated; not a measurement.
{"formula": "HfSiO4", "space_group": "I4_1/amd", "property": "Seebeck coefficient against doping and temperature", "of": {"carriers": "holes"}, "method": {"name": "Boltzmann equation at a constant relaxation time, on r²SCAN's bands with spin–orbit coupling", "program": "The DFT code and BoltzTraP2 26.3.1", "known_error": "In our only tests with gaps over 1 eV in r²SCAN, on three oxides and TiCoSb, whose gaps reach 2.2 eV, it fell short of all 14 measured coefficients, typically by a third."}, "notes": ["BoltzTraP2 interpolated the bands from 157 k-points that symmetry leaves distinct, and misses further points near the edges by about 1 meV.", "Each mass is that of one parabolic band with as many holes and the same conductivity or Seebeck coefficient.", "The values without an axis are for grains of all orientations side by side.", "While one sign of carrier conducts, the coefficient depends on how the relaxation time changes with energy, and not on its length. The second set of values has scattering in proportion to the density of states, which in doped crystals missed measurements by more, nearly always falling short, and sometimes had the wrong sign.", "Doping only moves the Fermi level in the static crystal's bands, which is crude at 10²¹ per cm³. Phonon drag and polarons are left out, and whether the crystal can be so doped or so heated isn't calculated.", "The remaining notes are on the crystal's structure and ground state.", "The gap in r²SCAN is typically 20 to 30% too narrow, by our tests."], "values": {"net_doping_per_cm3": [1e+18, 1e+19, 1e+20, 1e+21], "seebeck_coefficient_microvolt_per_K": {"300 K": [638, 440, 246, 93], "600 K": [746, 548, 353, 181], "900 K": [819, 621, 424, 239]}, "seebeck_coefficient_with_scattering_by_density_of_states_microvolt_per_K": {"300 K": [596, 398, 204, 43], "600 K": [674, 476, 279, 99], "900 K": [732, 534, 337, 152]}, "seebeck_coefficient_by_axis_microvolt_per_K": {"a": {"300 K": [632, 434, 240, 86], "600 K": [733, 535, 339, 167], "900 K": [802, 604, 407, 222]}, "c": {"300 K": [680, 482, 285, 120], "600 K": [801, 603, 406, 226], "900 K": [871, 673, 475, 283]}}, "conductivity_over_relaxation_time_1e18_per_ohm_m_s": {"300 K": [0.012, 0.12, 1.2, 11], "600 K": [0.011, 0.11, 1.1, 10], "900 K": [0.0098, 0.098, 0.98, 9.5]}, "conductivity_over_relaxation_time_by_axis_1e18_per_ohm_m_s": {"a": {"300 K": [0.015, 0.15, 1.5, 13], "600 K": [0.013, 0.13, 1.3, 12], "900 K": [0.011, 0.11, 1.1, 10]}, "c": {"300 K": [0.0046, 0.046, 0.49, 6.5], "600 K": [0.0063, 0.063, 0.64, 7.2], "900 K": [0.0074, 0.074, 0.75, 7.9]}}, "fermi_level_below_the_valence_band_top_eV": {"300 K": [-0.13, -0.07, -0.01, 0.1], "600 K": [-0.32, -0.2, -0.08, 0.07], "900 K": [-0.53, -0.35, -0.17, 0.02]}, "conductivity_mass_in_electron_masses": {"300 K": [2.4, 2.4, 2.4, 2.6], "600 K": [2.6, 2.6, 2.6, 2.8], "900 K": [2.9, 2.9, 2.9, 3.0]}, "seebeck_mass_in_electron_masses": {"300 K": [3.1, 3.1, 3.0, 3.3], "600 K": [3.5, 3.6, 3.6, 4.1], "900 K": [4.2, 4.2, 4.2, 4.5]}, "highest_power_factor_over_relaxation_time_1e10_W_per_m_K2_s": {"300 K": 9.3, "600 K": 33, "900 K": 54}, "doping_at_that_power_factor_per_cm3": {"300 K": 1e+21, "600 K": 1e+21, "900 K": 1e+21}, "seebeck_coefficient_at_that_power_factor_microvolt_per_K": {"300 K": 93, "600 K": 181, "900 K": 239}, "with_a_coefficient_of_at_least_100_microvolt_per_K": {"highest_power_factor_over_relaxation_time_1e10_W_per_m_K2_s": {"300 K": 9.1}, "doping_at_that_power_factor_per_cm3": {"300 K": 8e+20}, "seebeck_coefficient_at_that_power_factor_microvolt_per_K": {"300 K": 101}}, "gap_of_these_bands_eV": 5.99}, "structure": {"origin_choice": 2, "cell": {"a": 6.582, "c": 5.971}, "sites": [["Hf", "4a", 0, 0.75, 0.125], ["Si", "4b", 0, 0.25, 0.375], ["O", "16h", 0, 0.0654, 0.1949]], "relaxed_in": "r²SCAN", "starting_structure": "a measured one from the Crystallography Open Database"}, "ground_state": {"method": "r²SCAN", "program": "dft", "energy_above_hull_meV_per_atom": 0, "magnetic_order": "none"}, "notes_on_the_results": {"notes": ["The bands have a gap of 5.99 eV, against a gap of 6.00 eV without spin–orbit coupling.", "Within 0.3 eV of their top, the valence bands have maxima at Γ (one valley) and at a point near k = (0, 0, 0.38) (2 valleys, 0.24 eV lower). Here k is in the reciprocal axes of the conventional cell. Valleys with a barrier of under 15 meV between them count as one.", "The highest power factor is sought among the dopings of 10¹⁷ to 10²¹ per cm³ that give the coefficient the carriers' own sign, and leave the Fermi level within 0.5 eV of the gap. At 300, 600 and 900 K it is still rising at one of those limits. At 300 K its coefficient is under 100 μV/K in size, so the carriers' own conduction of heat would leave a poor thermoelectric."]}, "run_times": {"this_property": ["r²SCAN+SOC single point with band energies, 2 runs (12 atoms, 4×4×4 k-mesh): 29 s (bands at 40 k-points) and 96 s (bands at 147 k-points) on 16 vCPUs (AMD EPYC).", "r²SCAN+SOC single point with band energies (12 atoms, 4×4×4 k-mesh, bands at 10 k-points): 45 s on 4 vCPUs (AMD EPYC).", "BoltzTraP2, band interpolation and Boltzmann transport (12 atoms, 13 bands, 157 irreducible k-points): 10 s on 4 vCPUs (AMD EPYC).", "BoltzTraP2, band interpolation and search for valleys (12 atoms, 13 bands, 157 irreducible k-points): 2 s on 4 vCPUs (AMD EPYC).", "Together these used 37 vCPU-minutes."]}}